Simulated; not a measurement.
{"material": "amorphous Zr₅₁Si₄₉ oxynitride with 33% N", "nominal_atomic_percent": {"N": 20.85, "O": 42.34, "Si": 18.04, "Zr": 18.77}, "how_its_cells_were_made": "The learned potential PET-MAD-S 1.6 cooled 6 melts of about 98 atoms (starting temperature 3800 to 4400 K) at 84 to 97 K/ps, with its pressure corrected to DFT's, to 45% of their starting temperature, and then to 300 K in a few ps. VASP, in r²SCAN+rVV10 without spin, then relaxed each glass's atoms and volume at 0 K. Springs kept the hot anions from pairing. So fast a quench leaves more disorder than a real glass has, and the composition may really crystallise or unmix.", "cell": "Number 1 of 6. One cell's values scatter about the glass's.", "atoms_in_the_cell": {"N": 20, "O": 42, "Si": 18, "Zr": 18}, "structure": {"method": "A learned potential's quench, last relaxed in r²SCAN+rVV10 by our DFT code.", "cubic_cell_side_angstrom": 10.643, "positions_angstrom": {"N": [[4.21, 7.7, 7.91], [3.99, 8.62, 10.47], [8.82, 3.86, 4.19], [6.39, 3.51, 2.12], [9.4, 7.28, 2.64], [0.81, 8.21, 7.63], [5.22, 1.36, 4.77], [6.69, 9.64, 9.58], [0.42, 5.16, 7.93], [9.24, 6.34, 5.73], [5.76, 6.49, 9.87], [0.87, 8.85, 2.26], [10.27, 1.55, 9.27], [9.64, 2.41, 6.36], [3.06, 5.63, 9.08], [7.05, 9.89, 3.01], [1.45, 9.82, 10.47], [0.76, 7.43, 4.39], [9.18, 6.68, 9.76], [10.47, 10.51, 7.04]], "O": [[4.59, 8.96, 4.25], [7.18, 8.05, 4.97], [5.52, 0.61, 1.33], [7.76, 1.61, 0.13], [8.69, 1.27, 3.82], [4.01, 1.09, 9.88], [7.92, 8.31, 0.83], [1.01, 6.85, 10.32], [2.32, 3.14, 9.6], [6.23, 2.23, 7.09], [0.55, 4.78, 5.29], [9.42, 10.55, 0.86], [3.05, 2.07, 3.63], [3.28, 9.71, 2.23], [5.61, 7.28, 1.86], [0.8, 4.61, 2.16], [7.44, 0.11, 5.68], [7.71, 4.35, 7.68], [4.43, 4.12, 4.32], [1.86, 10.55, 4.48], [6.97, 5.65, 3.26], [2.76, 8.27, 5.75], [3.99, 3.74, 1.13], [0.13, 4.5, 10.41], [8.89, 4.69, 1.77], [1.52, 0.89, 1.97], [1.45, 1.79, 7.51], [0.44, 2.16, 4.07], [9.5, 9.23, 9.38], [6.03, 3.29, 9.47], [10.06, 2.42, 1.16], [3.4, 2.84, 6.29], [3.66, 6.21, 1.05], [3.31, 6.23, 3.64], [5.16, 6.37, 5.35], [2.76, 10.12, 8.2], [8.67, 8.51, 7.21], [6.79, 7.12, 7.28], [9.47, 9.49, 4.26], [5.28, 10.31, 6.95], [2.82, 5.46, 6.22], [5.09, 4.77, 7.65]], "Si": [[3.87, 5.54, 5.01], [10.38, 8.4, 3.45], [8.03, 7.39, 6.2], [10.55, 5.84, 9.44], [10.02, 9.12, 7.86], [4.66, 6.13, 8.57], [1.64, 1.26, 3.55], [8.13, 10.46, 4.22], [7.73, 4.21, 2.89], [10.41, 1.48, 7.57], [9.56, 2.37, 4.65], [1.82, 9.99, 1.46], [9.41, 1.38, 0.06], [4.03, 2.56, 4.85], [6.08, 0.89, 6.17], [10.25, 4.0, 1.22], [6.29, 3.65, 7.94], [4.8, 7.28, 0.41]], "Zr": [[7.33, 10.31, 0.78], [2.44, 4.78, 0.21], [2.35, 3.94, 7.7], [5.57, 2.48, 0.51], [10.24, 5.53, 3.74], [9.41, 4.5, 6.68], [2.65, 8.25, 3.67], [5.14, 8.19, 6.17], [7.49, 7.72, 9.23], [5.03, 10.59, 3.19], [1.07, 6.66, 6.26], [7.39, 7.69, 2.86], [10.06, 8.34, 0.47], [5.02, 5.12, 2.38], [1.96, 1.01, 9.46], [1.73, 9.96, 6.49], [4.81, 10.01, 9.09], [2.41, 8.07, 9.25]]}}, "density": {"method": "The volume that VASP's r²SCAN+rVV10 gave after the learned potential's quench.", "known_error": "It was 4% from the measured density (root mean square) in 45 oxide glasses and dense films.", "g_per_cm3": 4.27}, "thermal_conductivity": {"method": "Calculated by the harmonic theory of Allen and Feldman, in r²SCAN+rVV10 without spin, by our plane-wave PAW DFT code. That relaxed the cell's atoms again at its volume, to 0.003 eV/Å, and found its force constants by perturbation theory, at 500 eV and Γ. They were interpolated to 4×4×4 wavevectors, with the long-ranged forces of the Born charges. A mode's diffusivity sums its couplings to the others by the heat flux, and we gave that sum's delta function a Gaussian's standard deviation of 1.4 meV, which is four spacings of the lower half of the modes. The modes have Bose–Einstein statistics, and the structure is frozen at every temperature. Anharmonicity, the long free paths of sound waves, any electrons' heat and a film's interfaces are left out.", "known_error": "It usually reads low, and it failed its check on films. For about 55 bulk oxide glasses at room temperature, it gave a median 0.8 of the measured value, and 0.65 to 1.1 for eight in ten. About a quarter of those were measured as diffusivities, which we multiplied by our own heat capacities. For 19 oxide and nitride films the median was 0.8 too, but that range was 0.5 to 1.6, and it predicted the changes between one laboratory's films no better than assuming none. In–Zn and In–Ga–Zn oxides read 0.45 to 0.75, and no oxide of Hf or Zr could be checked. Other temperatures are nearly unchecked, and the cold values can be much lower still, as Si₃N₄'s was at 100 K.", "at_300_k_w_per_m_k": 0.89, "along_x_y_and_z_at_300_k_w_per_m_k": [0.899, 0.922, 0.85], "by_temperature_w_per_m_k": {"100 K": 0.423, "150 K": 0.6, "200 K": 0.729, "250 K": 0.822, "300 K": 0.89, "400 K": 0.98, "500 K": 1.03, "600 K": 1.07}}, "dielectric_response": {"method": "Perturbation theory in r²SCAN+rVV10 by our DFT code, on a shifted 2×2×2 mesh, with the ions' part from the harmonic modes at Γ. One soft mode can dominate that part in a cell.", "known_error": "These weren't themselves checked against measurements. In 356 oxide cells both constants were a median 2% above those of a method in VASP, whose static constant erred by about 25% against measured oxides. That one was 1.6 to 1.8 times too high for five of nine films with much La or Zr, and only 0.4 to 0.6 of the four highest measured constants, those of Nb₂O₅, SrTa₂O₆, LaLuO₃ and a bismuth borate.", "electronic_dielectric_constant": 4.37, "static_dielectric_constant": 16.0, "mean_born_charges_e": {"N": -2.7, "O": -2.24, "Si": 3.48, "Zr": 4.74}}, "run_times": ["r²SCAN+rVV10 relaxation, perturbation theory with a field and Allen–Feldman sums in our DFT code (98 atoms): 424 s on 16 vCPUs (AMD EPYC)."]}